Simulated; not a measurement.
{"formula": "GaAlTe3", "space_group": "Cc", "property": "point defect", "of": {"defect": "N on Te's site", "site": ["Te", "4a", 0.3623, 0.4225, 0.6183]}, "method": {"name": "HSE06 supercell at one k-point, with the atoms held where r²SCAN+rVV10 left them after a search in PBEsol, and corrected for its size", "program": "VASP 6.6.1, with our DFT code for the band gap and the permittivities, and pydefect 0.10.1 for the correction"}, "notes": ["Only the nearest neighbours are listed, so longer bonds may be left out.", "A shallow level's depth isn't the hybrid's own, since the model takes its mass and permittivity from the study in r²SCAN.", "The remaining notes are on the crystal's structure and ground state.", "Without spin–orbit coupling, a narrow gap in r²SCAN+rVV10 of a compound of Sb, Te, Hg or Tl can be too wide as well as too narrow.", "With spin–orbit coupling a gap in r²SCAN+rVV10 is usually too narrow, so it needn't be nearer the real one than the gap without."], "caution": "Some of these results are doubtful; see the notes after them.", "values": {"host_band_gap_eV": 1.4, "stable_charges": [0, -1], "transition_levels": [{"charges": "0/-1", "above_valence_band_eV": 0.04, "below_conduction_band_eV": 1.36, "kind": "shallow acceptor"}]}, "structure": {"cell": {"a": 7.243, "b": 12.686, "c": 7.218, "beta": 108.55}, "sites": [["Ga", "4a", 0, 0.2505, 0], ["Al", "4a", 0.0284, 0.0866, 0.5042], ["Te", "4a", 0.3623, 0.4225, 0.6183], ["Te", "4a", 0.3894, 0.2375, 0.1119], ["Te", "4a", 0.3994, 0.083, 0.6456]], "relaxed_in": "r²SCAN+rVV10", "starting_structure": "a calculated one, made by putting other elements into a structure from the Materials Project or the Crystallography Open Database and relaxing it with the learned potential PET-OMat"}, "ground_state": {"method": "r²SCAN+rVV10", "program": "our DFT code", "energy_above_hull_meV_per_atom": 2, "magnetic_order": "none"}, "notes_on_the_results": {"notes": ["Charges from +1 to −1 were calculated, in a supercell of 50 atoms whose images lie 11.7 Å apart. There, at one mean-value k-point, away from Γ, VASP relaxed twelve defect structures with PBEsol, and then, with r²SCAN+rVV10, the best at each charge that the defect held. A relaxation stops, often at its first step in the second functional, once it is predicted to gain under 4 meV more in the first or 8 meV in the second, and that gain is counted. One that runs out of steps may have up to 50 meV left. The size correction (after Kumagai and Oba) uses a static permittivity of 10.7 to 13.4 by axis. Of three sites it is on the one that is lowest at a charge of −1, by 0.60 and 1.43 eV in PBEsol. Its other charges were started only there, and on another site its levels may differ.", "VASP then ran HSE06 on two of the defect's structures and on the perfect cell, with the atoms held. Those are the states that were stable in r²SCAN or might become so, and the hybrid hasn't tested any other charge. The valence-band top is the perfect cell's highest level, moved by r²SCAN's step from its k-point to the true top, and the gap of 1.4 eV is HSE06's by our DFT code. These values leave out spin–orbit coupling, which narrows the ground state's gap by 0.15 eV.", "As the Fermi level rises through the gap, the defect's charge goes from 0 to −1. (0/−1) is shallow: no deeper state of its hole was found, and a hydrogen-like model with a calculated band mass of 0.42 free-electron masses binds it by roughly 0.043 eV. No positive state was found to be stable in the gap.", "Counting from the valence-band top, the study from r²SCAN+rVV10's energies, in the same gap, has (0/−1) shallow, about 0.043 eV from the valence-band top by a hydrogen-like model.", "At a charge of −1, it has 2 Al at 1.84 Å and 1 Ga at 1.91 Å, where Te had 1 Ga at 2.66 Å and 2 Al at 2.66 Å, and lies 0.8 Å off the site.", "In HSE06 some of the charge is in a band at a charge of 0, so that state is left out.", "These further numbers aren't settled. A state at a charge of 0 isn't counted, since some of the charge is in a band. If it is counted, then by HSE06's own states, at 0 and −1, (0/−1) lies 0.03 eV inside the valence band. The energy of so spread a hole depends on the cell. At its one k-point, the perfect crystal's highest filled level lies 0.27 eV below the valence-band top, and the hole gains up to 0.08 eV by exchange with itself."], "on_the_method": {"known_error": "Only two deep acceptors' levels were checked, which were 0.06 and 0.13 eV deeper than measured."}}, "run_times": {"this_property": ["Our DFT code, r²SCAN single point, 2 runs (10 atoms): 13 s (36 k-points) and 28 s (5×5×5 k-mesh) on 4 vCPUs.", "Our DFT code, r²SCAN single point with band energies (10 atoms, 36 k-points, bands at 79 k-points): 13 s on 16 vCPUs (AMD EPYC).", "Our DFT code, r²SCAN single point with band energies, 3 runs (10 atoms, 36 k-points): from 18 s (bands at 10 k-points) to 29 s (bands at 45 k-points) on 4 vCPUs (AMD EPYC), summing to 69 s.", "Our DFT code, HSE06 single point with band energies (10 atoms, 60 k-points, bands at 4 k-points): 3.8 min on 16 vCPUs (Intel Xeon).", "Our DFT code, r²SCAN single point with band energies (10 atoms, 4×4×4 k-mesh, bands at 4 k-points): 19 s on 4 vCPUs (Intel Xeon).", "Our DFT code, r²SCAN DFPT Γ-point phonons, permittivity and Born charges with their ground state (10 atoms, 80 k-points, 7×7×7 k-mesh for the density and further k-points of its own for the field's response): 6.0 min on 16 vCPUs (Intel Xeon).", "pydefect, finite-size charge corrections, 12 runs: 1 to 3 s each on 4 vCPUs, summing to 29 s.", "Its runs, timed or not, include those on the perfect crystal, and the semilocal search for the defect's structures."]}}